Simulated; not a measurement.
{"formula": "ZrPt2Au", "space_group": "I-4m2", "property": "orbital make-up of the electronic states", "method": {"name": "r²SCAN, with Löwdin's projections of the states", "program": "our DFT code", "known_error": "In our tests on 61 crystals, our DFT code and VASP agreed within 0.05 eV on a centre and 1 point on a share nine times in ten, but another choice of orbitals often changes a share by 10 to 60% of itself, and typically moves a centre by 0.1 eV, or by 0.3 for an early metal's d and 0.7 for a metal's p."}, "notes": ["Our DFT code projects the states on free atoms' orbitals, made orthogonal by Löwdin's method, and our own script averages over energy, so counts and shares are approximate.", "A shell's centre is the mean energy of the middle 80% of its filled states, over all its element's atoms, and its marks are the means around their 10% and 90% points. Its count includes its share of the bonds, so a formally empty shell has one too.", "Energies are from the Fermi level, and states are counted down to −12 eV, or −17 for Zr 4d. A shell may have gaps between its marks, so its centre is a mean and needn't be a level. Weight in a distant band can pull a mark far out, and the centre too.", "Densities of states are of both spins, and are converged to about 5%, except beside narrow peaks and in dips. Those at the Fermi level are averaged over about 0.1 eV, so beside a steep edge they take in its tail.", "The rest of the states lies in shells that aren't named, such as most elements' outer s, or in no orbital, as between the atoms. Most metals' empty p shells aren't projected on, so their neighbours' counts and shares take in part of that weight.", "These states are calculated without spin–orbit coupling, which would split Au 5d and Pt 5d."], "structure": {"cell": {"a": 3.973, "c": 8.545}, "sites": [["Zr", "2a", 0, 0, 0], ["Pt", "2b", 0, 0, 0.5], ["Pt", "2c", 0, 0.5, 0.25], ["Au", "2d", 0, 0.5, 0.75]], "relaxed_in": "r²SCAN", "starting_structure": "a calculated one from the Alexandria database"}, "values": {"filled_shells": {"Zr 4d": {"electrons_per_atom": 3.0, "centre_eV": -3.68, "lower_mark_eV": -6.7, "upper_mark_eV": -0.9}, "Pt 5d": {"electrons_per_atom": 9.0, "centre_eV": -3.61, "lower_mark_eV": -6.1, "upper_mark_eV": -1.6}, "Au 5d": {"electrons_per_atom": 9.5, "centre_eV": -5.43, "lower_mark_eV": -6.7, "upper_mark_eV": -2.9}}, "states_at_the_fermi_level_per_eV_per_atom": 0.27, "mean_states_per_eV_per_atom_in_ranges_from_the_fermi_level": {"−1.5 to 0 eV": 0.49, "−0.3 to 0 eV": 0.26, "0 to 0.3 eV": 0.27, "0 to 1.5 eV": 0.53}, "shares_at_the_fermi_level_percent": {"Zr 4d": 39, "Pt 5d": 23, "Au 5d": 4, "the rest": 34}, "states_at_the_fermi_level_per_eV_per_atom_of_its_element": {"Zr 4d": 0.42, "Pt 5d": 0.12, "Au 5d": 0.038}}, "ground_state": {"method": "r²SCAN", "program": "our DFT code", "energy_above_hull_meV_per_atom": 53, "magnetic_order": "none"}, "notes_on_the_results": {"notes": ["Within 1.5 eV of the Fermi level the density of states, per eV and atom and averaged over about 0.1 eV, is highest (1.68) at −1.40 eV. It stays above half of that from −2.18 to −1.27 eV, which reaches beyond those 1.5 eV. Within 1.5 eV of the Fermi level it is lowest (0.23) at −0.55 eV."]}, "run_times": {"this_property": ["Our DFT code, r²SCAN single point with density of states (4 atoms, 10×10×10 k-mesh, 18×18×18 k-mesh for the density of states): 49 s on 4 vCPUs (Intel Xeon)."]}}